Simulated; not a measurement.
{"formula": "Co(OH)F", "space_group": "R3m", "property": "refractive index and optical absorption", "method": {"name": "r²SCAN+U+rVV10 by independent particles, moved to HSE06's gap, without excitons, local fields, phonons or spin–orbit coupling", "program": "dft", "known_error": "We have no test on magnets, and in our tests on 54 other crystals with direct gaps over 1.2 eV, it missed the refractive index measured below the gap by 3% on average."}, "notes": ["In a magnet one shift for all transitions is crude, and those within an ion's own shell, which colour many such crystals, are missing. Local fields would lower the index and the absorption most for light polarised perpendicular to its layers. In our tests on four layered semiconductors, that index less the one within the layers was 0.2 to 0.6 too high, so a large birefringence may be half the real one, and a small one many times too small or of the wrong sign.", "The onsets share the error of HSE06's gap. In our tests on 44 magnetic insulators of 3d metals, HSE06 missed the measured gap, mostly an edge of absorption, by 0.7 eV on average, and was usually too wide.", "The remaining notes are on the crystal's structure and ground state.", "In our tests on oxides, the gap in r²SCAN with a U missed measured ones by 0.5 eV on average, and was about as often too wide as too narrow.", "r²SCAN+U+rVV10 can choose the wrong magnetic order, or give one to a crystal that really has none."], "caution": "The crystal's structure or ground state is in some doubt; see the notes after the results.", "structure": {"cell": {"a": 3.162, "c": 14.069}, "sites": [["Co", "3a", 0, 0, 0], ["O", "3a", 0, 0, 0.396], ["H", "3a", 0, 0, 0.4654], ["F", "3a", 0, 0, 0.5861]], "relaxed_in": "r²SCAN+U+rVV10 (U = 2.3 eV on Co)", "starting_structure": "a calculated one from the Alexandria database"}, "values": {"refractive_index_at_long_wavelengths": 1.6, "electronic_permittivity": 2.55, "refractive_index_at_589_nm": 1.61, "refractive_index_at_589_nm_by_polarisation": {"across c": 1.62, "along c": 1.59}, "birefringence_at_long_wavelengths": 0.031, "birefringence_at_589_nm": 0.036, "abbe_number": 56, "onset_of_direct_absorption_at_1_per_μm_eV": 4.96, "onset_above_band_gap_eV": 0.54, "onset_of_direct_absorption_at_10_per_μm_eV": 6.23, "direct_absorption_at_589_nm_per_μm": 0, "efficiency_of_an_ideal_solar_cell_0.5_μm_thick_by_direct_absorption_percent": 0.0}, "ground_state": {"method": "r²SCAN+U+rVV10", "program": "dft", "energy_above_hull_meV_per_atom": 12, "magnetic_order": "antiferromagnetic", "kind_of_order_is_decided_in_this_method": false}, "notes_on_the_results": {"notes": ["Every transition is moved up by 1.27 eV, which makes the least direct gap 4.68 eV, as in HSE06. The band gap in HSE06 is 4.42 eV, and without phonons nothing is absorbed between the two.", "The transition across r²SCAN+U+rVV10's least direct gap is weak: its Kane energy 2|p|²/m is 0.18 eV, as a mean over polarisations (0.27 across c and 0.00 along c). That is summed over the 2 transitions within about 0.03 eV of the lowest. The first transition at that point whose mean Kane energy is 1 eV or more lies 2.28 eV higher.", "Some polarisation reaches 1 per μm at 4.89 eV, and at 5.55 eV all of them do, a spread of 0.66 eV. By axis, it is first reached at 4.89 eV across c and 5.55 eV along c.", "Up to 12 eV, the mean ε₂, smoothed by 0.1 eV, has peaks of 0.34 at 5.6 eV, 0.81 at 6.5 eV, 4.2 at 9.1 eV and 2.4 at 10.5 eV.", "The remaining notes are on the crystal's structure and ground state.", "The crystal lies 12 meV per atom above another structure of this formula, one from our own calculations in space group Pmn2_1.", "The magnetic order is undecided, since the lowest states are too close to rank with confidence.", "The gap depends on the order: in r²SCAN+U+rVV10 and on the same k-points, another state, with a net moment of 3.0 μB per formula unit, has a gap that is 0.07 eV narrower."]}, "run_times": {"this_property": ["HSE06 single point with band energies (8 atoms, 100 k-points, bands at 4 k-points, spin-polarised): 22 s on 16 vCPUs (Intel Xeon).", "r²SCAN+U+rVV10 single point with independent-particle optics (8 atoms, 675 k-points, 62 bands, k·p interpolation between the k-points, spin-polarised): 73 s on 4 vCPUs (Intel Xeon).", "r²SCAN+U+rVV10 single point with independent-particle optics (8 atoms, 675 k-points, 1 k-point for the optics, 23 empty bands, spin-polarised): 56 s on 4 vCPUs (Intel Xeon).", "Together these used 14 vCPU-minutes."]}}